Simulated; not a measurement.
{"material": "amorphous La₀.₆Dy₀.₄O₁.₅ on 4H-SiC", "family": "amorphous insulators on GaN and silicon carbide", "design": {"channel": "4H-SiC", "host": "La", "guest": "Dy", "share": 0.4, "nitrogen": 0}, "what": "one cell of amorphous La₀.₆Dy₀.₄O₁.₅", "formula": "Dy15La23O57", "method": "Quenched from the melt with the learned potential PET-MAD, which also gave the vibrations, and relaxed with its cell in r²SCAN (our DFT code). The gap with vibrations is from one snapshot, so its difference from the gap at rest is noisy. A gap is at Γ. It passes over one filled level for every 20 anions, and up to as many empty ones that are spread over fewer than ten atoms. The optical permittivity is from r²SCAN in VASP.", "check_against_measurements": {"summary": "Barriers for holes were compared with 18 photoemission values from three groups, mostly of simple oxides on GaN. A change of insulator within one group's values was 0.63 eV off, against 1.03 eV for predicting no change, but among the metal oxides alone it was hardly better than predicting no change. Barriers for electrons failed the same check (1.6 eV off, no better than no change), and oxynitrides, the interface's own dipole and the other properties are unchecked.", "properties": {"barrier for holes": {"bar": "missed, with an error in a change of 0.63 eV, where 0.5 was allowed and predicting no change gives 1.03", "least_change_taken_as_resolved": "0.65 eV"}}, "failed": {"barrier for electrons": "an error in a change of 1.63 eV, against a bar of 0.50 and 1.60 for predicting no change"}}, "known_limit": "Against 12 measured cases on GaN and SiC, ten of this method's conduction edges were within about 0.8 eV, as often high as low. MgO's was about 3 eV too low, and that of an oxide of Al and Ti 1.5 eV too high. So a change in the barrier for electrons between insulators was no better than predicting none. Where our DFT code holds a lanthanide's 4f shell in the core, it uses pslibrary's PAW files with an added f projector. That projector was set by agreement with VASP, so a repeat in VASP isn't wholly independent.", "caveats": ["The learned potential treated Dy as Y. DFT has Dy with its 4f shell in the core, so the edges leave out any 4f levels.", "By our own rule, a cell is partly crystallised if its cations' strongest Bragg peak is over half a perfect crystal's. Glassy ones have 0.15 to 0.4 of it, and some lie between.", "The hybrid's gaps of these glasses can miss those of real films by about 2 eV either way. Silica's is 9.9 eV against a measured 8.9 (Afanas'ev and Stesmans, 2000), and MgO's barriers on GaN are 2.3 eV for holes and 0.1 for electrons, against a measured 1.2 and 2.8 (Supardan and colleagues, 2019)."], "quench_ps": 13.8, "partly_crystallised": false, "density_g_cm3": 6.778, "optical_permittivity_zz": 4.013, "gap_ev": {"r2scan": 3.8, "hse06": 4.775, "dielectric_dependent_pbe0": 5.504, "dielectric_dependent_pbe0_with_vibrations": 5.253}, "cations": {"Dy": {"anions_around": 6.067, "median_bond_angstrom": 2.262}, "La": {"anions_around": 6.391, "median_bond_angstrom": 2.465}}, "largest_force_left_ev_angstrom": 0.042, "structure_from_learned_potential": {"lattice_angstrom": [[11.708, 0.0, 0.0], [0.0, 11.708, 0.0], [0.0, 0.0, 11.708]], "sites_fractional": [["O", 0.4377, 0.4391, 0.9089], ["Dy", 0.1655, 0.266, 0.2333], ["La", 0.3377, 0.855, 0.1796], ["O", 0.1292, 0.9822, 0.8684], ["La", 0.4917, 0.1831, 0.6236], ["La", 0.6184, 0.3464, 0.8801], ["O", 0.1149, 0.2614, 0.7766], ["O", 0.4917, 0.2196, 0.1094], ["Dy", 0.5056, 0.0921, 0.9562], ["O", 0.6678, 0.54, 0.8596], ["La", 0.2887, 0.9614, 0.5375], ["La", 0.0671, 0.9791, 0.291], ["La", 0.6789, 0.3546, 0.2253], ["O", 0.9732, 0.8514, 0.4205], ["O", 0.4635, 0.2195, 0.8275], ["La", 0.1301, 0.7187, 0.4634], ["O", 0.8123, 0.3973, 0.3975], ["Dy", 0.9005, 0.3377, 0.7275], ["La", 0.495, 0.6247, 0.9186], ["O", 0.8896, 0.9821, 0.7206], ["O", 0.7678, 0.5609, 0.2254], ["O", 0.0427, 0.4352, 0.6294], ["O", 0.4848, 0.9564, 0.2457], ["O", 0.4509, 0.0559, 0.4707], ["Dy", 0.9266, 0.5281, 0.5208], ["O", 0.7889, 0.4647, 0.6336], ["La", 0.1652, 0.6072, 0.083], ["La", 0.7675, 0.2173, 0.4821], ["Dy", 0.5659, 0.8964, 0.4083], ["O", 0.9368, 0.212, 0.5947], ["O", 0.4609, 0.8134, 0.5341], ["La", 0.6556, 0.5322, 0.4757], ["O", 0.9754, 0.6642, 0.1122], ["Dy", 0.2789, 0.8674, 0.8249], ["Dy", 0.5769, 0.63, 0.1968], ["O", 0.3645, 0.9601, 0.992], ["Dy", 0.9493, 0.4444, 0.2646], ["O", 0.1504, 0.899, 0.1252], ["O", 0.7925, 0.6709, 0.4865], ["Dy", 0.7989, 0.6135, 0.7504], ["O", 0.8591, 0.3625, 0.1133], ["O", 0.6813, 0.1741, 0.9726], ["O", 0.6978, 0.2316, 0.7072], ["O", 0.642, 0.7127, 0.0357], ["La", 0.0336, 0.334, 0.9784], ["La", 0.8342, 0.1101, 0.1116], ["O", 0.6742, 0.9579, 0.55], ["O", 0.8654, 0.7182, 0.9006], ["O", 0.335, 0.3237, 0.282], ["O", 0.3185, 0.2922, 0.5921], ["O", 0.9617, 0.6714, 0.6445], ["La", 0.8471, 0.8497, 0.5859], ["O", 0.4977, 0.528, 0.5809], ["La", 0.9957, 0.8458, 0.9996], ["Dy", 0.7172, 0.8323, 0.9148], ["O", 0.6419, 0.7552, 0.3149], ["O", 0.2193, 0.7906, 0.6484], ["O", 0.9134, 0.1998, 0.8648], ["O", 0.5729, 0.2804, 0.4629], ["O", 0.6993, 0.7725, 0.7327], ["O", 0.1658, 0.735, 0.9216], ["O", 0.1603, 0.4855, 0.9336], ["O", 0.4353, 0.7572, 0.7852], ["Dy", 0.1164, 0.2741, 0.5542], ["La", 0.8524, 0.7395, 0.2895], ["O", 0.911, 0.9203, 0.187], ["Dy", 0.3734, 0.6615, 0.6214], ["Dy", 0.5482, 0.8842, 0.6894], ["Dy", 0.0413, 0.0873, 0.7373], ["O", 0.2778, 0.5394, 0.7261], ["La", 0.3973, 0.3904, 0.0997], ["O", 0.1015, 0.4302, 0.1569], ["O", 0.3863, 0.9916, 0.7103], ["O", 0.5361, 0.4867, 0.3134], ["La", 0.1019, 0.6007, 0.7766], ["O", 0.9997, 0.5985, 0.3611], ["O", 0.0352, 0.1531, 0.1326], ["La", 0.2031, 0.0793, 0.0273], ["O", 0.2233, 0.8577, 0.3584], ["O", 0.2811, 0.598, 0.4646], ["O", 0.2413, 0.2727, 0.0318], ["La", 0.3809, 0.4295, 0.4479], ["O", 0.0639, 0.3195, 0.3777], ["O", 0.2525, 0.0915, 0.2409], ["Dy", 0.7682, 0.0906, 0.8176], ["O", 0.7438, 0.1681, 0.2837], ["O", 0.6107, 0.9769, 0.846], ["La", 0.8087, 0.5597, 0.0254], ["O", 0.5996, 0.46, 0.0761], ["O", 0.3904, 0.6482, 0.1163], ["La", 0.2907, 0.3571, 0.7976], ["O", 0.1393, 0.0835, 0.5734], ["O", 0.9179, 0.4751, 0.8616], ["La", 0.4439, 0.146, 0.2925], ["O", 0.8303, 0.9674, 0.9664]]}, "structure_after_r2scan": {"lattice_angstrom": [[11.686, 0.006, 0.096], [0.006, 11.78, -0.092], [0.096, -0.092, 11.649]], "sites_fractional": [["O", 0.4371, 0.4386, 0.9134], ["Dy", 0.16, 0.2702, 0.238], ["La", 0.3397, 0.8552, 0.1744], ["O", 0.1276, 0.9829, 0.8692], ["La", 0.4895, 0.1767, 0.6267], ["La", 0.6186, 0.3467, 0.8796], ["O", 0.1135, 0.261, 0.7761], ["O", 0.4972, 0.2277, 0.1184], ["Dy", 0.5076, 0.0954, 0.9618], ["O", 0.6677, 0.5401, 0.8517], ["La", 0.287, 0.9565, 0.5391], ["La", 0.0702, 0.9771, 0.2926], ["La", 0.6756, 0.3484, 0.2141], ["O", 0.974, 0.8524, 0.4217], ["O", 0.464, 0.2173, 0.8334], ["La", 0.13, 0.7158, 0.4647], ["O", 0.8072, 0.3983, 0.3914], ["Dy", 0.8994, 0.3371, 0.7277], ["La", 0.4938, 0.6229, 0.9165], ["O", 0.8909, 0.9808, 0.7227], ["O", 0.7682, 0.5633, 0.2261], ["O", 0.0452, 0.432, 0.6336], ["O", 0.4849, 0.9554, 0.2457], ["O", 0.4483, 0.05, 0.4724], ["Dy", 0.9343, 0.5193, 0.5182], ["O", 0.7935, 0.4597, 0.6271], ["La", 0.1633, 0.6072, 0.0824], ["La", 0.7651, 0.2256, 0.4813], ["Dy", 0.5649, 0.8963, 0.4085], ["O", 0.9377, 0.2119, 0.5931], ["O", 0.4602, 0.813, 0.5333], ["La", 0.661, 0.5435, 0.4616], ["O", 0.973, 0.6668, 0.1094], ["Dy", 0.2787, 0.8667, 0.827], ["Dy", 0.5765, 0.6285, 0.1944], ["O", 0.3652, 0.9628, 0.9926], ["Dy", 0.9429, 0.4487, 0.2604], ["O", 0.1512, 0.9006, 0.1234], ["O", 0.7996, 0.67, 0.4929], ["Dy", 0.7975, 0.6146, 0.7414], ["O", 0.8588, 0.3665, 0.1073], ["O", 0.6824, 0.1763, 0.9752], ["O", 0.6983, 0.2319, 0.7087], ["O", 0.6423, 0.7137, 0.0353], ["La", 0.0323, 0.3332, 0.9783], ["La", 0.8374, 0.1069, 0.1118], ["O", 0.6722, 0.9553, 0.5516], ["O", 0.8638, 0.7195, 0.8937], ["O", 0.3292, 0.3239, 0.2888], ["O", 0.3202, 0.2897, 0.5963], ["O", 0.9699, 0.6652, 0.6383], ["La", 0.847, 0.8517, 0.5855], ["O", 0.5051, 0.5357, 0.5747], ["La", 0.9959, 0.8465, 0.9971], ["Dy", 0.7153, 0.8328, 0.913], ["O", 0.6399, 0.7463, 0.3232], ["O", 0.2208, 0.7882, 0.6515], ["O", 0.9122, 0.1988, 0.864], ["O", 0.5625, 0.2719, 0.4621], ["O", 0.6982, 0.7736, 0.731], ["O", 0.1668, 0.7344, 0.9221], ["O", 0.159, 0.484, 0.9331], ["O", 0.4363, 0.7582, 0.7865], ["Dy", 0.1177, 0.2727, 0.5561], ["La", 0.8557, 0.7401, 0.2886], ["O", 0.9119, 0.9211, 0.1869], ["Dy", 0.3753, 0.662, 0.6219], ["Dy", 0.5468, 0.8837, 0.6904], ["Dy", 0.0415, 0.0878, 0.7389], ["O", 0.2848, 0.5392, 0.7302], ["La", 0.3952, 0.3934, 0.1076], ["O", 0.1013, 0.431, 0.1585], ["O", 0.3839, 0.9885, 0.7121], ["O", 0.5336, 0.4816, 0.3056], ["La", 0.1028, 0.5987, 0.7753], ["O", 0.9997, 0.6013, 0.3567], ["O", 0.0344, 0.1582, 0.1326], ["La", 0.2038, 0.0812, 0.0289], ["O", 0.2242, 0.854, 0.3555], ["O", 0.2802, 0.5944, 0.471], ["O", 0.2438, 0.2733, 0.035], ["La", 0.3865, 0.4262, 0.4548], ["O", 0.0577, 0.3298, 0.384], ["O", 0.2482, 0.0954, 0.2458], ["Dy", 0.7674, 0.0906, 0.8169], ["O", 0.7454, 0.1684, 0.2833], ["O", 0.6093, 0.9795, 0.8471], ["La", 0.8077, 0.5623, 0.0196], ["O", 0.6042, 0.4656, 0.0713], ["O", 0.3913, 0.6474, 0.1146], ["La", 0.2904, 0.3574, 0.8023], ["O", 0.14, 0.0833, 0.5732], ["O", 0.9165, 0.4766, 0.8592], ["La", 0.4401, 0.1463, 0.2982], ["O", 0.8271, 0.9669, 0.9662]]}, "run_times": ["r²SCAN and HSE06 on the channel's crystal in our DFT code (8 atoms): 8 s on 16 vCPUs (Intel Xeon).", "melt, quench and vibrations of the glass with PET-MAD, 6 runs (95 atoms): 2,248 to 2,286 s each on 4 vCPUs (AMD EPYC).", "r²SCAN relaxation of the glass in our DFT code, 6 runs (95 atoms): 242 to 998 s each on 16 vCPUs (AMD EPYC, Intel Xeon).", "levels of the glass in our DFT code, once with HSE06 and twice with dielectric-dependent PBE0, 6 runs (95 atoms): 350 to 431 s each on 16 vCPUs (AMD EPYC, Intel Xeon).", "melt and quench of the insulator on the channel with PET-MAD, 10 runs (265 atoms): 648 to 1,940 s each on 16 vCPUs (AMD EPYC, Intel Xeon).", "r²SCAN relaxation of the stack in our DFT code, 10 runs (361 atoms): 210 to 653 s each on 16 vCPUs (AMD EPYC, Intel Xeon)."]}